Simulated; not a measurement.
{"formula": "Rb2PuO5", "space_group": "P4/mmm", "property": "Bader charges", "method": {"name": "r²SCAN, with Bader's analysis of the density", "program": "our DFT code", "known_error": "In our tests on over 100 crystals, our DFT code's and VASP's mean charges of an element differed by 0.01 e in the median, and by about 0.3 e at most, in perchlorates, where our DFT code's match a calculation with all the electrons."}, "notes": ["Sites are numbered by element in the order of the structure's list, and are given only where an element's atoms differ by 0.05 e or more.", "A Bader charge is not an oxidation state: in a salt it's usually smaller, and in an alloy it also counts how the atoms share the space.", "Our own script averages the atoms' charges, and gives any maximum of the density on a bond between two like atoms of a non-metal or metalloid to those atoms.", "Electrons between the atoms, as in an electride, count as an atom's unless the density has a maximum there.", "The values leave out spin–orbit coupling.", "The remaining notes are on the crystal's structure and ground state.", "A partly filled 5f shell has several states in r²SCAN, and a calculation can end in one that is up to 0.1 eV per atom above the lowest, with another gap and another ranking of the magnetic orders.", "r²SCAN can give a metal moments that are too large, or that the real one lacks, and can choose the wrong order."], "caution": "The crystal's structure or ground state is in some doubt; see the notes after the results.", "structure": {"cell": {"a": 6.246, "c": 4.308}, "sites": [["Rb", "2e", 0, 0.5, 0.5], ["Pu", "1a", 0, 0, 0], ["O", "1b", 0, 0, 0.5], ["O", "4j", 0.2109, 0.2109, 0]], "relaxed_in": "r²SCAN", "starting_structure": "a calculated one from the Alexandria database"}, "values": {"mean_charges_e": {"Rb": 0.9, "Pu": 2.74, "O": -0.91}, "charges_of_unlike_sites_e": {"O1": -1.01, "O2": -0.88}, "mean_basin_volumes_Å3": {"Rb": 26.3, "Pu": 12.4, "O": 17.0}}, "ground_state": {"method": "r²SCAN", "program": "our DFT code", "energy_above_hull_meV_per_atom": 84, "magnetic_order": "ferromagnetic", "kind_of_order_is_decided_in_this_method": false}, "notes_on_the_results": {"notes": ["The basins leave out 11% of the cell, where the density is under 0.001 electrons per bohr³.", "The remaining notes are on the crystal's structure and ground state.", "The ground state's moments on plutonium are the spins alone, without the orbital moments that spin–orbit coupling brings. The real moments on plutonium, and their order, may be quite different, or they may vanish.", "The magnetic order is undecided, since the lowest states are too close to rank with confidence.", "r²SCAN puts the filled 5f levels of plutonium too high and the empty ones too low, which can close a gap, and then makes its magnetic order unreliable. Such salts are usually insulators, so the real crystal may well have a gap."]}, "run_times": {"this_property": ["Our DFT code, r²SCAN single point with Bader charges (8 atoms, 504 k-points, spin-polarised): 81 s on 4 vCPUs (Intel Xeon)."]}}